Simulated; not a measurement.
{"formula": "LaBiO4", "space_group": "C2/c", "property": "refractive index and optical absorption", "method": {"name": "r²SCAN by independent particles, moved to HSE06's gap, without excitons, local fields, phonons or spin–orbit coupling", "program": "dft", "known_error": "In our tests on 54 crystals with direct gaps over 1.2 eV, it missed the refractive index measured below the gap by 3% on average, while Abbe numbers were about a quarter too high, and absorption near the edge was often only half the measured."}, "notes": ["If p, d or f levels of Bi form a band edge, spin–orbit coupling mixes them, which can brighten a weak or forbidden transition, though not one that parity forbids, and can shrink the spread between polarisations. r²SCAN misplaces the f levels of La, so the transitions from or to them are unreliable.", "The onsets share the error of HSE06's gap. In our tests on 150 semiconductors to which it gave 1 to 4 eV, HSE06 missed the measured gap by 0.3 eV on average, and was up to about 1 eV too narrow in ionic ones.", "The remaining notes are on the crystal's structure and ground state.", "The gap in r²SCAN is typically 20 to 30% too narrow, by our tests."], "structure": {"cell": {"a": 7.433, "b": 11.573, "c": 5.334, "beta": 128.98}, "sites": [["La", "4e", 0, 0.1389, 0.25], ["Bi", "4e", 0, 0.5952, 0.25], ["O", "8f", 0.1592, 0.2881, 0.6629], ["O", "8f", 0.2305, 0.4706, 0.2214]], "relaxed_in": "r²SCAN", "starting_structure": "a calculated one from the Open Quantum Materials Database"}, "values": {"refractive_index_at_long_wavelengths": 2.18, "electronic_permittivity": 4.74, "refractive_index_at_589_nm": 2.3, "refractive_index_at_589_nm_by_polarisation": {"nearly perpendicular to the bc plane": 2.27, "along b": 2.28, "at 8° from c": 2.35}, "birefringence_at_long_wavelengths": 0.074, "birefringence_at_589_nm": 0.08, "abbe_number": null, "onset_of_direct_absorption_at_1_per_μm_eV": 2.62, "onset_above_band_gap_eV": 0.16, "onset_of_direct_absorption_at_10_per_μm_eV": 3.22, "direct_absorption_at_589_nm_per_μm": 0, "efficiency_of_an_ideal_solar_cell_0.5_μm_thick_by_direct_absorption_percent": 10.1}, "ground_state": {"method": "r²SCAN", "program": "dft", "energy_above_hull_meV_per_atom": 2, "magnetic_order": "none"}, "notes_on_the_results": {"notes": ["Every transition is moved up by 0.97 eV, which makes the least direct gap 2.47 eV, as in HSE06. That is also its band gap, to within 0.02 eV.", "The transition across r²SCAN's least direct gap, at Γ, is weak: its Kane energy 2|p|²/m is 0.26 eV, as a mean over polarisations. No transition at that point up to 3.0 eV higher has a mean Kane energy of 1 eV.", "Some polarisation reaches 1 per μm at 2.53 eV, and at 2.85 eV all of them do, a spread of 0.33 eV.", "Up to 9 eV, the mean ε₂, smoothed, has peaks of 3.7 at 4.6 eV and 5.6 at 7.4 eV.", "The mean index rises by 0.1600 from 656 to 486 nm, for an Abbe number of 8.1, which doesn't count, since the crystal absorbs at or near those wavelengths.", "Sunlight (AM1.5G) offers 6.8 mA/cm² above the band gap of 2.45 eV, of which a film 500 nm thick on a mirror, with no reflection at its front, absorbs 5.1. With only the radiative loss of a perfect absorber with that gap, a film's efficiency would be 10.1%."]}, "run_times": {"this_property": ["HSE06 single point with band energies (12 atoms, 90 k-points, bands at 1 k-point): 66 s on 16 vCPUs (AMD EPYC).", "r²SCAN single point with independent-particle optics, 2 runs (12 atoms, 90 k-points): 13 s (1 k-point for the optics, 42 empty bands) and 1.9 min (62 empty bands) on 4 vCPUs.", "Together these used 26 vCPU-minutes."]}}